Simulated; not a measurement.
{"formula": "SnVO2", "space_group": "C2/m", "property": "electric field gradients and quadrupole couplings", "method": {"name": "r²SCAN+U (U = 1 eV on V)", "program": "dft", "known_error": "In our tests on 74 crystals, none a known magnet or with a U, 83 quadrupole couplings lay typically 10% from the measured ones, but small ones can be far off, and in four salts with nearly degenerate d orbitals Fe's Mössbauer splittings were mostly 1.6 to 3 times too large."}, "notes": ["The gradients are for atoms at rest. Vzz is the tensor's principal value of largest size. A coupling is the size of eQVzz/h, for the isotope's tabulated quadrupole moment Q (Stone, IAEA, INDC(NDS)-0833, 2021).", "Spin–orbit coupling is left out, which can move the gradients at and beside Sn. In our tests it moved some heavy elements' by next to nothing, and Bi's in Bi₂Se₃ by over half.", "The gradients are those of the magnetic state, whose order, uneven filling of the orbitals or slight distortion can give a site a gradient or an asymmetry that the structure's symmetry forbids. Where it makes a site's atoms differ, the largest is given. An NQR line leaves out the hyperfine field of that order, which would split it.", "The remaining notes are on the crystal's structure and ground state.", "r²SCAN+U can choose the wrong magnetic order, or give one to a crystal that really has none.", "With a U, an order of the d orbitals can distort a crystal far more than it really does."], "caution": "Some of these results are doubtful; see the notes after them.", "values": {"sites": {"Sn": {"Vzz_1e21_V_per_m2": 17.9, "asymmetry": 0.14}, "V": {"Vzz_1e21_V_per_m2": -7.49, "asymmetry": 0.55, "Vzz_axis": "towards a neighbouring O", "isotope": "51V", "quadrupole_coupling_size_MHz": 9.42, "highest_NQR_line_MHz": 1.96}, "O": {"Vzz_1e21_V_per_m2": 2.73, "asymmetry": 0.41, "isotope": "17O", "quadrupole_coupling_size_MHz": 1.69, "highest_NQR_line_MHz": 0.492}}}, "structure": {"cell": {"a": 5.453, "b": 3.03, "c": 6.817, "beta": 104.52}, "sites": [["Sn", "2a", 0, 0, 0], ["V", "2d", 0, 0.5, 0.5], ["O", "4i", 0.1127, 0, 0.3468]], "relaxed_in": "r²SCAN+U (U = 1 eV on V)", "starting_structure": "a calculated one from the Alexandria database"}, "ground_state": {"method": "r²SCAN+U", "program": "dft", "energy_above_hull_meV_per_atom": 110, "magnetic_order": "antiferromagnetic", "kind_of_order_is_decided_in_this_method": false}, "notes_on_the_results": {"notes": ["By Löwdin's projections, V's d orbitals hold 3.27 electrons, and dxy + dx²−y² − (dxz + dyz)/2 − dz² is −0.60, with z along the axis of Vzz. These counts move charge from anions to cations, so they compare only between sites with like neighbours, and to about 0.03 electron. A positive imbalance makes Vzz more positive, but uneven p orbitals, which aren't counted, often outweigh it.", "At Sn and O, a coarser mesh of k-points may change the gradient by up to a quarter, or by 0.04 × 10²¹ V/m² where it is small.", "The remaining notes are on the crystal's structure and ground state.", "The crystal's relaxation began in space group R-3m with 4 atoms in the primitive cell, and didn't keep that symmetry.", "The magnetic order is undecided, since the lowest states are too close to rank with confidence.", "The electrons with a U may settle in several states, and this is the lowest that a search found in this cell.", "The crystal comes out as a metal with its U, which suits insulators: a U favours moments, and an order of charges or orbitals that would open a gap can be missed."]}, "run_times": {"this_property": ["r²SCAN+U single point with electric field gradients, 2 runs (8 atoms, spin-polarised): 19 s (1,690 k-points) and 52 s (3,564 k-points) on 16 vCPUs (AMD EPYC).", "r²SCAN+U single point (8 atoms, 800 k-points, spin-polarised): 20 s on 16 vCPUs (AMD EPYC).", "Together these used 24 vCPU-minutes."]}}